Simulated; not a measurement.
{"what": "Modifying a surface, as before an etch: added Br, on bare RuAl(110)", "coverage": "1 Br atom in the cell, which is 1.0 per nm², or 1/8 for each (1×1) cell of the unreconstructed face", "series": "The coverage changes, through 1, 4, 8, 12 and 16 in the cell.", "method": "Plane-wave PAW DFT in our DFT code, with a smooth cutoff centred on 570 eV, a Γ-centred 3×3 mesh, a dipole correction, and Gaussian smearing of 0.2 eV, extrapolated to zero. Slabs and gases were relaxed in r²SCAN+rVV10. RPBE and rev-vdW-DF2 are single points on the r²SCAN+rVV10 structures and lattice, and of those only rev-vdW-DF2 has dispersion. The cell keeps the untreated lattice, so a modified layer can be strained. Energies have no zero-point, thermal or spin–orbit terms, and none is a barrier. Each slab's energy had a search for lower electronic states, spin-polarised ones included. Each gas is the lowest of a few shapes, in each functional's own lowest spin, which needn't be the measured ground state.", "starting_surface": "Al₃₂Ru₃₂, over 100.2 Å². The slab was cut from the bulk crystal, with 4 atomic layers. The lowest 2 are held at the bulk's places. In r²SCAN+rVV10 this slab is slightly lower with weak magnetic moments, which may be an artefact of the functional.", "search": "Basin hopping with short anneals, on the learned potentials PET-MAD-XS and PET-MAD-S (1.6), which have no spin, tried 6,887 structures, with the added atoms on the surface, in its bonds and beneath it. The lowest structures with other added elements were also tried here, first on a learned potential. The surface's own atoms could move, but none was added or lost. A structure didn't count if a molecule had come off, if two like added atoms had bonded, if one lay among the held atoms, or if it stood over 6 Å above the starting top. DFT calculated 4 of them and relaxed 2, with PET-MAD-S choosing the optimiser's steps. The lowest in this cell needn't be the real surface's form, nor one that it can reach.", "known_errors": "This kind's check against measurements passed for structures, and missed for energies and levels. In r²SCAN+rVV10, 25 bond lengths of adatoms on metals, Si and Ge were off by a mean 1.3% (0.03 Å), and the commonest site was right in all 30 layers, though for I on Ni(100) the lowest structure was a rebuilt one, and not the measured overlayer. It overbound H, O, Cl and I on metals by a mean 12% of the bond to the free atom (0.41 eV in 14 cases, against a mark of 8%), and by 28% in the four with a halogen. On those 14, rev-vdW-DF2 erred by 12% and RPBE by 5%. They take the lowest calculated coverage, which can be below the measured one. In r²SCAN+rVV10, eight changes of a work function, ionisation energy or electron affinity were off by a mean 38% (0.51 eV, against a mark of 25%), and 11 of 12 measured signs were right. The largest error was 87% (2.6 eV), for O on diamond, where the search found a rebuilt layer that the real surface needn't have. Against nine measured enthalpies of reactions among main-group gases, the bare electronic energies were off by a mean 2% (0.16 eV) in r²SCAN+rVV10, 8% in RPBE, 5% in rev-vdW-DF2 and 2% in HSE06. Against four of tungsten's fluorides, which also lack spin–orbit coupling, r²SCAN+rVV10 overbound by a mean 7% (0.9 eV). Removal energies haven't been checked against measurements, and aren't etch rates. They can jump by several eV between coverages, with how well the hole heals. Of about 1,600 whose remaining atoms another calculation also reached, a fifth were over 10% lower with the rest in its lowest known form. RPBE's removal energies can be far below the others'. In one test each on Si, TiN and HfO₂, relaxing the slabs in RPBE at its own volume raised them by 1, 5 and 19% (up to 0.65 eV), which closed under a fifth of that difference. A second search, twice as hard and from another seed, ended over 0.05 eV a cell above or below the first in 3 of 78 plain overlayers, and in 33 of 76 rebuilt layers. Those 33 differed by a median 3% of the mean reaction energy (0.04 eV), and four by over 10%. On the same structures and one k-point, VASP differed from our DFT code by a mean 0.7% in both 173 reaction energies (0.01 eV) and 100 removal energies (0.03 eV).", "doubts": ["Some of these results are doubtful; see the notes after them."], "lowest_structure_in_r²SCAN+rVV10": "The added atoms lie on the surface, and break none of its back bonds.", "reaction_energies_eV (negative is downhill)": [{"reaction": "1/2 Br₂(g) → Br(surface)", "mean_from_the_starting_surface": {"r²SCAN+rVV10": -2.35, "RPBE": -1.72, "rev-vdW-DF2": -2.16}, "methods_on_its_sign": "they agree"}, {"reaction": "Br(g) → Br(surface)", "mean_from_the_starting_surface": {"r²SCAN+rVV10": -3.52, "RPBE": -2.84, "rev-vdW-DF2": -3.4}, "methods_on_its_sign": "they agree"}, {"reaction": "HBr(g) → Br(surface) + 1/2 H₂(g)", "mean_from_the_starting_surface": {"r²SCAN+rVV10": -1.83, "RPBE": -1.25, "rev-vdW-DF2": -1.72}, "methods_on_its_sign": "they agree"}], "taking_off_an_atom": {"about": "The energy to take one atom of the surface into the gas, alone or with ligands from within 5 Å. PET-MAD-S ranked up to 12 unlike atoms that have enough within that reach, mostly with only their own and the nearest others, and DFT relaxed what the easiest of those left behind. That had no further search, so each value is an upper bound on its reaction's energy in this cell. A lone atom was taken from a modified site. Bonds and moves are net changes, since a like atom can drop into the hole. Only these products were tried.", "from_this_surface": [{"leaves_as": "Ru(g)", "its_unpaired_electrons_in_r²SCAN+rVV10": 4, "energy_eV": {"r²SCAN+rVV10": 7.24, "RPBE": 6.57, "rev-vdW-DF2": 7.63}, "methods_on_the_sign": "they agree", "bonds_cut": {"Al–Ru": 6, "Ru–Br": 1}, "net_bonds_gained_by_the_rest": {"Al–Br": 1}, "atoms_tried": 1, "largest_move_of_the_rest_Å": 0.39, "doubts": ["Some of these results are doubtful; see the notes after them."], "notes_on_the_results": {"doubts": ["It's magnetic in r²SCAN+rVV10 (4.6 μB over all atoms) but hardly or not at all in RPBE, so that may be r²SCAN's known excess of magnetism."]}}], "from_the_starting_surface": [{"leaves_as": "Ru(g)", "its_unpaired_electrons_in_r²SCAN+rVV10": 4, "energy_eV": {"r²SCAN+rVV10": 7.37, "RPBE": 6.73, "rev-vdW-DF2": 7.73}, "methods_on_the_sign": "they agree", "bonds_cut": {"Al–Ru": 6}, "atoms_tried": 1, "largest_move_of_the_rest_Å": 0.07, "doubts": ["Some of these results are doubtful; see the notes after them."], "notes_on_the_results": {"doubts": ["It's magnetic in r²SCAN+rVV10 (4.3 μB over all atoms) but hardly or not at all in RPBE, so that may be r²SCAN's known excess of magnetism."]}}]}, "the_modified_layer": {"about": "All in r²SCAN+rVV10, as means over each group. For the surface's own atoms, two numbers are the values before and after the modification. Bonds are judged by distance. A back bond joins two of the starting surface's atoms, other than H and terminal groups, and counts as broken once it's 25% longer or another atom has gone into it. ICOHP (more negative for a stronger covalent bond, and not a bond energy) and the bond order ICOBI come from our DFT code's own, still provisional projection, and compare only between bonds of the same elements. Bader's charges are left out where their basins are in doubt. Löwdin's depend on the projection, and show only trends.", "added_atoms": [{"atoms": "1 Br, bonded to 2 Ru", "height_over_those_Å": 2.06, "Bader_charge_e": -0.46, "Löwdin_charge_e": -0.09, "Br–Ru": {"length_Å": 2.565, "ICOHP_eV": -1.88, "ICOBI": 0.32}}], "lowest_and_highest_added_atom_over_the_starting_top_Å": [2.17, 2.17], "mean_distance_to_the_nearest_like_added_atom_Å": {"Br": 10.31}, "the_surface's_atoms": [{"atoms": "2 Ru, bonded to 1 Br of the added atoms", "rise_Å": 0.1, "Bader_charge_e": [-1.83, -1.59], "change_of_Löwdin_charge_e": 0.03, "size_of_the_Hirshfeld_moment_μB": [0.3, 0.23], "back_bonds_an_atom": {"before": 6.0, "kept": 6.0}, "kept_back_bonds": {"to": "Al", "length_Å": [2.577, 2.609], "ICOHP_eV": [-1.94, -1.82], "ICOBI": [0.367, 0.336]}}], "broken_back_bonds_in_the_cell": 0, "the_cell's_net_and_summed_absolute_moments_μB": {"before": [0.01, 6.2], "after": [0.26, 5.7], "note": "3.0 of that last sum lies on the held atoms at the slab's back, and not in the modified layer."}}, "levels_eV": {"work_function_before_and_after": {"r²SCAN+rVV10": [4.83, 4.89], "RPBE": [4.58, 4.65], "rev-vdW-DF2": [4.93, 4.98]}, "its_change": {"r²SCAN+rVV10": 0.06, "RPBE": 0.07, "rev-vdW-DF2": 0.05}}, "other_structures": {"others_that_r²SCAN+rVV10_relaxed_to_within_0.01_to_0.2_eV_a_cell": 0, "some_with_other_sites_or_bonds (which needn't be the next lowest)": [{"r²SCAN+rVV10_energy_above_this_one_eV_a_cell": 0.0, "added_atoms": "1 Br bonded to 1 Al and 2 Ru. Broken bonds of the surface's own: 0."}]}, "structure": {"about": "Relaxed in r²SCAN+rVV10, in Cartesian Å, and without its 32 deepest atoms.", "cell": [[11.907, 0.0, 0.0], [-5.954, 8.42, 0.0], [0.0, 0.0, 26.0]], "added": ["Br -1.49 8.12 10.46"], "others": ["Ru 5.96 0.01 8.40", "Ru 2.97 0.01 8.40", "Al 4.47 6.33 8.29", "Al 10.42 2.08 8.29", "Al -4.46 6.31 8.29", "Al 1.48 6.31 8.29", "Al 7.43 2.10 8.28", "Al 1.50 2.10 8.28", "Ru 0.02 0.00 8.28", "Ru 8.91 0.00 8.28", "Ru 2.97 4.22 8.28", "Ru 5.96 4.22 8.28", "Ru 8.93 4.19 8.28", "Ru 0.00 4.19 8.28", "Al -1.49 6.27 8.25", "Al 4.47 2.14 8.24", "Al 4.47 0.00 6.25", "Ru 2.98 6.32 6.20", "Ru 5.95 6.32 6.20", "Ru 0.00 6.32 6.19", "Ru -2.98 6.32 6.19", "Ru 8.93 2.10 6.19", "Ru 0.00 2.10 6.19", "Ru 2.97 2.10 6.19", "Ru 5.96 2.10 6.19", "Al 10.42 0.00 6.19", "Al 1.49 0.00 6.19", "Al 7.44 0.00 6.19", "Al 7.44 4.21 6.18", "Al 1.49 4.21 6.18", "Al 4.47 4.21 6.18", "Al -1.49 4.21 6.18"]}, "notes_on_the_results": {"doubts": ["It's magnetic in r²SCAN+rVV10 (5.7 μB over all atoms) but hardly or not at all in RPBE, so that may be r²SCAN's known excess of magnetism.", "Of the starting surface: It's magnetic in r²SCAN+rVV10 (6.2 μB over all atoms) but hardly or not at all in RPBE, so that may be r²SCAN's known excess of magnetism."]}, "run_times": ["r²SCAN+rVV10 relaxation of the starting surface in our DFT code, with other functionals' single points (64 atoms): 1,956 s on 16 vCPUs (AMD EPYC).", "r²SCAN+rVV10 relaxations of a gas in our DFT code, with other functionals' single points, 5 runs (1 to 2 atoms): 29 to 625 s each on 8 vCPUs (AMD EPYC).", "relaxations with the treatment undone, on the learned potential PET-MAD-S (1.6): 16 s on 32 vCPUs (AMD EPYC 9755).", "r²SCAN+rVV10 relaxations of the surfaces that products leave behind, in our DFT code, with other functionals' single points, 2 runs (63 to 64 atoms): 566 to 1,241 s each on 32 vCPUs (AMD EPYC).", "basin hopping on the learned potentials PET-MAD-XS and PET-MAD-S (1.6), 2 runs (65 atoms): 433 to 441 s each on 16 vCPUs (AMD EPYC, Intel Xeon).", "r²SCAN+rVV10 relaxations of a coverage's candidates in our DFT code, with other functionals' single points (65 atoms): 1,752 s on 32 vCPUs (AMD EPYC).", "relaxations with a learned potential, and not DFT (65 atoms): 1 s on one shared H100."]}